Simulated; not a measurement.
{"formula": "NaNpO2(OH)2", "space_group": "P2_12_12_1", "property": "orbital make-up of the electronic states", "method": {"name": "r²SCAN+U (U = 1 eV on Np), with Löwdin's projections of the states", "program": "dft", "known_error": "We haven't tested it with a U on an f shell, and without a U another choice of orbitals often changes a share by 10 to 60% of itself, and typically moves a centre by 0.1 eV, or by 0.3 for an early metal's d and 0.7 for a metal's p."}, "notes": ["The DFT code projects the states on free atoms' orbitals, made orthogonal by Löwdin's method, and our own script averages over energy, so counts and shares are approximate.", "A shell's centre is the mean energy of the middle 80% of its filled states, over all its element's atoms, and its marks are the means around their 10% and 90% points. Its count includes its share of the bonds, so a formally empty shell has one too.", "What a shell has below the lowest energy that is counted, as in the 2s bands of N, O and F, is left out, so its count can be short.", "Energies are from the valence-band top, and states are counted down to −12 eV. A shell may have gaps between its marks, so its centre is a mean and needn't be a level. Weight in a distant band can pull a mark far out, and the centre too.", "The U lowers the filled states of the shell that it acts on and raises the empty ones, so these figures depend on its size.", "In reality the 5f states of Np are much changed by spin–orbit coupling and by correlation, which are left out, so their figures are only a rough guide.", "The shares of the highest filled and the lowest empty state are means over any states that are degenerate with them. Those within 0.3 eV can differ, since a flatter band nearby can outweigh that state.", "The rest of the states lies in shells that aren't named, such as most elements' outer s, or in no orbital, as between the atoms. Most metals' empty p shells aren't projected on, so their neighbours' counts and shares take in part of that weight.", "The d shell of Np is wide enough to take in part of the neighbours' states, so its weight in the filled states can be too high.", "The remaining notes are on the crystal's structure and ground state.", "The ground state's moments on neptunium are the spins alone, without the orbital moments that spin–orbit coupling brings. The real moments on neptunium, and their order, may be quite different, or they may vanish.", "With spin–orbit coupling a gap in r²SCAN+U is usually too narrow, so it needn't be nearer the real one than the gap without.", "r²SCAN+U can choose the wrong magnetic order, or give one to a crystal that really has none."], "caution": "The crystal's structure or ground state is in some doubt; see the notes after the results.", "values": {"filled_shells": {"Np 6d": {"electrons_per_atom": 1.6, "centre_eV": -3.89, "lower_mark_eV": -6.1, "upper_mark_eV": -2.6}, "Np 5f": {"electrons_per_atom": 3.7, "centre_eV": -1.22, "lower_mark_eV": -3.2, "upper_mark_eV": -0.1}, "O 2p": {"electrons_per_atom": 4.7, "centre_eV": -3.11, "lower_mark_eV": -5.7, "upper_mark_eV": -1.6}, "H 1s": {"electrons_per_atom": 0.3, "centre_eV": -6.16, "lower_mark_eV": -6.9, "upper_mark_eV": -5.2}}, "shares_within_0.3_eV_of_the_valence_band_top_percent": {"Np 5f": 90, "O 2p": 8, "Np 6d": 1, "the rest": 1}, "shares_within_0.3_eV_of_the_conduction_band_bottom_percent": {"Np 5f": 91, "O 2p": 6, "Np 6d": 1, "the rest": 1}, "shares_of_the_highest_filled_state_percent": {"Np 5f": 84, "O 2p": 14, "Np 6d": 1, "the rest": 1}, "shares_of_the_lowest_empty_state_percent": {"Np 5f": 91, "O 2p": 5, "Np 6d": 1, "the rest": 2}, "other_spins_edge_below_the_valence_band_top_eV": 0.91, "other_spins_edge_above_the_conduction_band_bottom_eV": 0.36, "top_and_bottom_have_opposite_spins": false}, "structure": {"cell": {"a": 6.076, "b": 7.594, "c": 7.8}, "sites": [["Na", "4a", 0.0422, 0.0619, 0.1743], ["Np", "4a", 0.0286, 0.2354, 0.6816], ["O", "4a", 0.0488, 0.9321, 0.5872], ["O", "4a", 0.1133, 0.5372, 0.6032], ["O", "4a", 0.1918, 0.7982, 0.2777], ["O", "4a", 0.2599, 0.7706, 0.9037], ["H", "4a", 0.1133, 0.8886, 0.481], ["H", "4a", 0.2565, 0.5583, 0.5517]], "relaxed_in": "r²SCAN+U (U = 1 eV on Np)", "starting_structure": "a measured one from the Crystallography Open Database"}, "ground_state": {"method": "r²SCAN+U", "program": "dft", "energy_above_hull_meV_per_atom": 0, "magnetic_order": "ferromagnetic", "kind_of_order_is_decided_in_this_method": false}, "notes_on_the_results": {"notes": ["The remaining notes are on the crystal's structure and ground state.", "The magnetic order is undecided, since the lowest states are too close to rank with confidence.", "The gap depends on the order: in r²SCAN+U and on the same k-points, another state, with opposed spins and no net moment, has a gap that is 0.15 eV wider.", "The electrons with a U may settle in several states, and this is the lowest that a search found in this cell."]}, "run_times": {"this_property": ["r²SCAN+U single point with density of states (32 atoms, 4×4×4 k-mesh, 504-point k-mesh for the density of states, spin-polarised): 2.8 min on 16 vCPUs (AMD EPYC)."]}}